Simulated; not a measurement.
{"formula": "GaS", "space_group": "P-6m2", "property": "Raman spectrum", "method": {"name": "harmonic modes at Γ, from force constants by displacements in r²SCAN+rVV10, and Born charges and Raman tensors by perturbation theory in r²SCAN, with Placzek's formula for a powder's areas at 532 nm and 300 K, off resonance", "program": "The DFT code, with our own scripts for the modes, their symmetries and their areas", "known_error": "In our tests on 40 insulators, half of 110 measured Raman lines were met within 1.4%, and nine in ten within 7%; the line of largest area was the one that is measured strongest in 8 of 10 crystals (whose spectra we took from memory), and no efficiency was set against a measured one."}, "notes": ["Strongest means of largest area. Widths aren't calculated, and a narrow line may stand taller.", "Only a few kinds of bond are examined in naming a mode's motion, so it may also stretch others.", "Polar modes are given at their transverse frequencies, with only the Raman area that is scattered within about 15 cm⁻¹ of those. Their longitudinal and oblique waves scatter at other frequencies, and are left out of the lines, the total and the shares.", "Stability away from Γ wasn't calculated.", "The remaining notes are on the crystal's structure and ground state.", "The gap in r²SCAN+rVV10 is typically 20 to 30% too narrow, by our tests."], "caution": "Some of these results are doubtful; see the notes after them.", "structure": {"cell": {"a": 3.58, "c": 15.522}, "sites": [["Ga", "2g", 0, 0, 0.0785], ["Ga", "2h", "1/3", "2/3", 0.4215], ["S", "2g", 0, 0, 0.3525], ["S", "2i", "2/3", "1/3", 0.1475]], "relaxed_in": "r²SCAN+rVV10", "starting_structure": "a calculated one from the Alexandria database"}, "values": {"lines_allowed_by_symmetry": 11, "strongest_line_cm-1": 189, "strongest_line_percent_of_area": 59, "strongest_line_efficiency_1e-9_per_cm_per_sr": 1900, "total_efficiency_1e-9_per_cm_per_sr": 3300, "lines": [{"frequency_cm-1": 23, "symmetry": "E′", "area_percent_of_strongest": null, "kinetic_energy_and_motion": "Ga 69%, S 31%"}, {"frequency_cm-1": 72, "symmetry": "E″", "area_percent_of_strongest": "<1", "kinetic_energy_and_motion": "Ga 71%, S 29%"}, {"frequency_cm-1": 75, "symmetry": "E″", "area_percent_of_strongest": 23, "kinetic_energy_and_motion": "Ga 72%, S 28%"}, {"frequency_cm-1": 182, "symmetry": "A1′", "area_percent_of_strongest": "<1", "kinetic_energy_and_motion": "S 54%, Ga 46%"}, {"frequency_cm-1": 189, "symmetry": "A1′", "area_percent_of_strongest": 100, "kinetic_energy_and_motion": "S 52%, Ga 48%"}, {"frequency_cm-1": 291, "symmetry": "E″", "area_percent_of_strongest": "<1", "kinetic_energy_and_motion": "S 71%, Ga 29%; stretches Ga–S"}, {"frequency_cm-1": 293, "symmetry": "E″", "area_percent_of_strongest": 6, "kinetic_energy_and_motion": "S 72%, Ga 28%; stretches Ga–S"}, {"frequency_cm-1": 295, "symmetry": "E′", "area_percent_of_strongest": "<1", "kinetic_energy_and_motion": "S 69%, Ga 31%; stretches Ga–S"}, {"frequency_cm-1": 298, "symmetry": "E′", "area_percent_of_strongest": "<1", "kinetic_energy_and_motion": "S 69%, Ga 31%; stretches Ga–S"}, {"frequency_cm-1": 364, "symmetry": "A1′", "area_percent_of_strongest": "<1", "kinetic_energy_and_motion": "Ga 54%, S 46%"}, {"frequency_cm-1": 366, "symmetry": "A1′", "area_percent_of_strongest": 39, "kinetic_energy_and_motion": "Ga 52%, S 48%"}], "optical_modes_by_where_symmetry_allows_them": {"Raman": "4A1′ + 4E″", "infrared": "3A2″", "Raman and infrared": "3E′"}, "mean_electronic_permittivity": 5.9}, "measured": ["Measured on GaS (hexagonal, P63/mmc): electronic permittivity 5.3 (along c).", "Measured on GaS (hexagonal, P63/mmc): electronic permittivity 6.7 (in the basal plane)."], "ground_state": {"method": "r²SCAN+rVV10", "program": "dft", "energy_above_hull_meV_per_atom": 0, "magnetic_order": "none"}, "notes_on_the_results": {"notes": ["Its lines under 50 cm⁻¹ aren't counted among the strongest, in the shares or in the efficiencies. They lie close to the laser's own line, and their areas go nearly as the inverse square of an unsure frequency. As calculated, and in percent of the strongest line above 50 cm⁻¹, the area is 4 at 23 cm⁻¹.", "In the vibration at 189 cm⁻¹, with the largest move of an atom taken as 0.1 Å, the first-order changes of length include +0.02 Å for Ga–S (2.33 Å long) and +0.13 Å for Ga–Ga (2.44 Å long).", "For the three strongest lines above 50 cm⁻¹, the sites with at least 15% of the kinetic energy are: S1 (26%), S2 (26%), Ga2 (24%) and Ga1 (24%) in the A1′ line at 189 cm⁻¹; Ga2 (33%), S1 (30%), Ga1 (19%) and S2 (18%) in the A1′ line at 366 cm⁻¹; Ga1 (45%), Ga2 (27%) and S2 (18%) in the E″ line at 75 cm⁻¹. An element's sites are numbered in the structure's order.", "With a least direct gap of only 2.21 eV in r²SCAN+rVV10, the Raman strengths are rough, and in our test a gap of 1.2 eV gave ZnO the wrong strongest line. They grow fast as a gap narrows, so any error in the gap shows in them, and a laser of 2.33 eV that is near the real gap, or above it, gives other strengths, by resonance."]}, "run_times": {"this_property": ["r²SCAN+rVV10 finite-difference Γ-point phonons with their ground state (8 atoms, 128 k-points): 19 s on 16 vCPUs (AMD EPYC).", "r²SCAN DFPT permittivity and Born charges with their ground state (8 atoms, 128 k-points, further k-points of its own for the field's response): 19 s on 16 vCPUs (AMD EPYC).", "r²SCAN DFPT Raman tensors and χ⁽²⁾ with their ground state (8 atoms, 98 k-points, 507-point k-mesh for the density and further k-points of its own for the field's response): 2.2 min on 16 vCPUs (Intel Xeon).", "Together these used 46 vCPU-minutes."]}}